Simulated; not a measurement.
{"material": "NbB₂ on H-terminated diamond(001)", "family": "contacts to diamond", "design": {"semiconductor": "diamond", "face": "(001)", "contact": "NbB2", "termination": "H"}, "name": "NbB₂ on H-terminated diamond(001)", "semiconductor": "diamond", "semiconductor_face": "(001)", "contact": "NbB2", "contact_structure": "AlB₂ type", "contact_space_group": "P6/mmm", "spin": "none, so any magnetic order is left out", "terminating_element": "H", "segregated_element": null, "method": "Periodic cells of alternating semiconductor and contact, each with two interfaces and its own orientation of the contact, which takes the strain. The learned potential PET-MAD chose each cell's endings and arrangement. Our DFT code then relaxed all but the semiconductor's middle in r²SCAN (PAW, 480 eV). A barrier joins r²SCAN's Fermi level to the bulk's HSE06 band edges through the electrostatic potential in that middle, with spin–orbit coupling in the valence edge. It and the interface energy are means of the cell's two interfaces. The interface energy is against the bulk semiconductor and the strained contact, whose strain energy is the learned potential's, at the chemical potentials given, which are in the middle of any range that is left free, and against the pure element for any added atoms. That with no reservoir has each cell at the potentials that favour it least, of those that the two crystals allow. A relaxation has settled once its forces are under 0.12 eV/Å and the next step promises under 0.03 eV, or once they are under 0.35 eV/Å and two steps have gained under 0.03 eV.", "check_against_measurements": {"summary": "This method failed its comparison with measurements on such contacts. Against published hole barriers of 38 contacts on bare or terminated diamond, it was 0.62 eV off (root mean square), and 0.31 eV too high on average. The difference between two contacts or terminations was 0.66 eV off, which ties with the 0.67 eV of predicting none. Compounds and interface energies are unchecked. That comparison came before terminated faces were made to keep their order, and a rerun of most of those cases was no better. The calculated gap is 5.30 eV, against a measured 5.47 (as quoted by Baumann and Nemanich, Journal of Applied Physics 83, 2072, 1998). So these values are this method's, and aren't known to be a real contact's.", "properties": {}}, "notes": ["with one cell, the barrier is that of the arrangement found, and another search could give a different one", "every interface is clean and at 0 K; the search lets the outer 3 to 4 Å of each crystal mix, which for a reactive metal can take up most or all of the contact, as that may be only 11 Å thick", "the search is short and can miss the lowest arrangement, and the barriers have no image lowering or band bending", "the k-mesh is shifted to leave out the zone's centre, so states at a band's very edge aren't sampled; a negative barrier means that the Fermi level lies in the band, and its size is rough", "VASP supplied the band edges' small steps from the k-mesh to the true extrema, and the spin–orbit shift", "each face has one terminating atom for each of its outer atoms, and the search favoured arrangements that keep that layer on it under the contact"], "caution": "Some of these results are doubtful; see the notes after them.", "electron_barrier_eV": 4.92, "hole_barrier_eV": 0.38, "hse06_band_gap_eV": 5.3, "interface_energy_J_per_m2": 2.61, "interface_energy_with_no_reservoir_J_per_m2": 2.96, "values_are": "means over the cells", "cells_without_a_result": 0, "barrier_standard_error_eV": 0.14, "barrier_standard_error_is": "from the 0.14 eV by which such a contact's cells usually scatter", "chemical_potentials_against_the_elements_eV": {"C": 0.0, "Nb": -1.13, "B": -0.57}, "cells": [{"contact_face": "(10-10)", "contact_strains_percent": [2.7, -4.2], "area_angstrom2": 50.7, "formula": "C176H16B46Nb25", "electron_barrier_eV": 4.92, "hole_barrier_eV": 0.38, "interface_energy_J_per_m2": 2.61, "k_mesh": [4, 4, 1], "largest_force_eV_per_angstrom": 0.219, "relaxation_settled": true, "thickest_mixed_layer_angstrom": 0.0, "contact_atoms": 71, "contact_atoms_over_3.6_angstrom_from_the_semiconductors": 71, "structure_from_the_learned_potential": {"lattice_angstrom": [[5.035, 5.035, 0.0], [-5.035, 5.035, 0.0], [-2.853, 0.976, 39.123]], "species": ["B", "B", "B", "B", "B", "B", "B", "B", "B", "B", "Nb", "Nb", "Nb", "Nb", "Nb", "B", "B", "B", "H", "H", "H", "H", "H", "H", "H", "H", "C", "C", "C", "C", "C", "C", "C", "C", "C", "C", "C", "C", "C", "C", "C", "C", "C", "C", "C", "C", "C", "C", "C", "C", "C", "C", "C", "C", "C", "C", "C", "C", "C", "C", "C", "C", "C", "C", "C", "C", "C", "C", "C", "C", "C", "C", "C", "C", "C", "C", "C", "C", "C", "C", "C", "C", "C", "C", "C", "C", "C", "C", "C", "C", "C", "C", "C", "C", "C", "C", "C", "C", "C", "C", "C", "C", "C", "C", "C", "C", "C", "C", "C", "C", "C", "C", "C", "C", "C", "C", "C", "C", "C", "C", "C", "C", "C", "C", "C", "C", "C", "C", "C", "C", "C", "C", "C", "C", "C", "C", "C", "C", "C", "C", "C", "C", "C", "C", "C", "C", "C", "C", "C", "C", "C", "C", "C", "C", "C", "C", "C", "C", "C", "C", "C", "C", "C", "C", "C", "C", "C", "C", "C", "C", "C", "C", "C", "C", "C", "C", "C", "C", "C", "C", "C", "C", "C", "C", "C", "C", "C", "C", "C", "C", "C", "C", "C", "C", "C", "C", "C", "C", "C", "C", "C", "C", "H", "H", "H", "H", "H", "H", "H", "H", "B", "B", "B", "Nb", "Nb", "Nb", "Nb", "Nb", "B", "B", "B", "B", "B", "B", "B", "B", "B", "B", "Nb", "Nb", "Nb", "Nb", "Nb", "B", "B", "B", "B", "B", "B", "B", "B", "B", "B", "Nb", "Nb", "Nb", "Nb", "Nb", "B", "B", "B", "B", "B", "B", "B", "B", "B", "B", "Nb", "Nb", "Nb", "Nb", "Nb"], "cartesian_positions_angstrom": [[-3.946, 4.61, -15.53], [0.086, 6.602, -15.519], [2.094, 2.618, -15.518], [3.102, 5.602, -15.502], [-0.926, 3.619, -15.501], [0.582, 8.133, -14.663], [-3.438, 6.119, -14.66], [-1.43, 2.092, -14.653], [-0.418, 5.111, -14.55], [2.597, 4.109, -14.549], [-1.428, 7.128, -13.771], [1.619, 6.214, -13.739], [0.56, 3.006, -13.739], [-2.496, 4.083, -13.708], [4.67, 5.136, -13.711], [0.498, 8.101, -12.958], [-3.355, 6.157, -12.954], [-1.43, 2.095, -12.946], [1.25, 3.778, -9.829], [1.246, 6.296, -9.831], [1.241, 1.248, -9.827], [-1.246, 6.289, -9.829], [-1.244, 1.266, -9.829], [-1.243, 8.812, -9.831], [1.237, 8.81, -9.837], [-1.243, 3.774, -9.838], [0.809, 3.776, -8.831], [0.812, 6.291, -8.831], [-0.806, 6.292, -8.831], [0.806, 1.257, -8.827], [-0.813, 1.258, -8.828], [-0.81, 8.808, -8.831], [-0.81, 3.78, -8.836], [0.81, 8.81, -8.835], [1.165, 5.034, -8.017], [1.164, 2.518, -8.018], [-1.168, 7.549, -8.017], [-3.87, 5.031, -8.019], [3.871, 5.033, -8.019], [1.166, 7.553, -8.02], [-1.166, 2.521, -8.019], [-1.166, 5.036, -8.018], [-2.517, 5.03, -7.206], [2.516, 2.516, -7.207], [2.516, 7.551, -7.206], [2.519, 5.037, -7.208], [-0.002, 2.517, -7.03], [5.035, 5.034, -7.031], [0.0, 7.555, -7.033], [-0.001, 5.037, -7.03], [-2.518, 3.772, -6.278], [-2.517, 6.292, -6.283], [2.519, 6.295, -6.278], [2.517, 3.776, -6.283], [-0.002, 6.296, -6.179], [-0.004, 8.811, -6.177], [0.003, 3.777, -6.178], [0.002, 1.257, -6.179], [-1.27, 3.775, -5.34], [-3.766, 3.776, -5.34], [-1.274, 6.291, -5.339], [-3.761, 6.292, -5.342], [3.766, 6.294, -5.34], [3.76, 3.775, -5.337], [1.274, 3.775, -5.338], [1.271, 6.294, -5.34], [-1.272, 2.517, -4.45], [1.271, 2.514, -4.452], [-1.272, 5.032, -4.45], [1.272, 5.036, -4.451], [3.763, 5.036, -4.452], [-3.764, 5.035, -4.45], [-1.271, 7.55, -4.451], [1.273, 7.552, -4.45], [0.0, 0.0, -3.561], [0.0, 2.518, -3.561], [-2.518, 2.518, -3.561], [-2.518, 5.036, -3.561], [2.518, 2.518, -3.561], [2.518, 5.036, -3.561], [0.0, 5.036, -3.561], [0.0, 7.553, -3.561], [0.0, 1.259, -2.67], [0.0, 3.777, -2.67], [-2.518, 3.777, -2.67], [-2.518, 6.294, -2.67], [2.518, 3.777, -2.67], [2.518, 6.294, -2.67], [0.0, 6.294, -2.67], [0.0, 8.812, -2.67], [-3.777, 3.777, -1.78], [1.259, 1.259, -1.78], [-1.259, 1.259, -1.78], [-1.259, 3.777, -1.78], [-1.259, 6.294, -1.78], [3.777, 3.777, -1.78], [1.259, 3.777, -1.78], [1.259, 6.294, -1.78], [-3.777, 5.036, -0.89], [1.259, 2.518, -0.89], [-1.259, 2.518, -0.89], [-1.259, 5.036, -0.89], [-1.259, 7.553, -0.89], [3.777, 5.036, -0.89], [1.259, 5.036, -0.89], [1.259, 7.553, -0.89], [-2.518, 2.518, 0.0], [-2.518, 5.036, 0.0], [0.0, 0.0, 0.0], [0.0, 2.518, 0.0], [0.0, 5.036, 0.0], [0.0, 7.553, 0.0], [2.518, 2.518, 0.0], [2.518, 5.036, 0.0], [-2.518, 3.777, 0.89], [-2.518, 6.294, 0.89], [0.0, 1.259, 0.89], [0.0, 3.777, 0.89], [0.0, 6.294, 0.89], [0.0, 8.812, 0.89], [2.518, 3.777, 0.89], [2.518, 6.294, 0.89], [-1.259, 1.259, 1.78], [-1.259, 3.777, 1.78], [-3.777, 3.777, 1.78], [1.259, 1.259, 1.78], [1.259, 3.777, 1.78], [1.259, 6.294, 1.78], [-1.259, 6.294, 1.78], [3.777, 3.777, 1.78], [-1.259, 2.518, 2.67], [-1.259, 5.036, 2.67], [-3.777, 5.036, 2.67], [1.259, 2.518, 2.67], [1.259, 5.036, 2.67], [1.259, 7.553, 2.67], [-1.259, 7.553, 2.67], [3.777, 5.036, 2.67], [0.0, 0.0, 3.561], [0.0, 2.518, 3.561], [-2.518, 2.518, 3.561], [-2.518, 5.036, 3.561], [2.518, 2.518, 3.561], [2.518, 5.036, 3.561], [0.0, 5.036, 3.561], [0.0, 7.553, 3.561], [-2.521, 6.295, 4.444], [-2.517, 3.778, 4.444], [2.516, 6.295, 4.443], [-0.002, 1.258, 4.456], [2.518, 3.777, 4.446], [-0.0, 6.294, 4.454], [-0.002, 3.776, 4.456], [-0.002, 8.813, 4.454], [-3.766, 6.296, 5.338], [-1.274, 3.776, 5.341], [3.76, 6.294, 5.339], [-1.274, 6.291, 5.338], [-3.763, 3.774, 5.338], [1.272, 3.778, 5.339], [1.272, 6.288, 5.338], [3.763, 3.775, 5.339], [3.764, 5.032, 6.226], [-1.272, 2.516, 6.229], [-1.278, 5.033, 6.227], [1.269, 2.518, 6.228], [-3.767, 5.036, 6.226], [1.273, 5.032, 6.23], [-1.278, 7.555, 6.227], [1.271, 7.549, 6.226], [-5.038, 5.036, 7.068], [-0.001, 2.515, 7.069], [-0.004, 5.037, 7.066], [-0.003, 7.552, 7.066], [-2.523, 7.552, 7.169], [2.516, 7.556, 7.166], [-2.519, 5.032, 7.171], [2.517, 5.035, 7.168], [-0.002, 1.257, 7.919], [-0.0, 6.294, 7.917], [-0.001, 3.778, 7.917], [-0.002, 8.813, 7.919], [-2.52, 6.291, 8.096], [2.515, 6.296, 8.095], [-2.518, 3.777, 8.1], [2.513, 3.779, 8.096], [1.161, 1.262, 8.907], [1.162, 8.82, 8.908], [-1.167, 3.773, 8.909], [-1.169, 8.819, 8.905], [1.161, 6.294, 8.91], [-1.166, 1.259, 8.907], [-1.166, 6.294, 8.909], [1.162, 3.775, 8.911], [-0.814, 7.559, 9.712], [0.805, 7.556, 9.715], [0.808, 2.516, 9.721], [-4.234, 5.041, 9.721], [4.22, 5.039, 9.72], [-0.812, 5.033, 9.716], [-0.809, 2.515, 9.721], [0.806, 5.034, 9.719], [-1.244, 7.56, 10.714], [1.238, 7.559, 10.716], [1.24, 2.517, 10.723], [-1.249, 5.042, 10.716], [3.788, 5.037, 10.721], [-3.81, 5.043, 10.726], [-1.246, 2.512, 10.718], [1.239, 5.039, 10.721], [-1.262, 2.06, 13.843], [-3.186, 6.126, 13.854], [0.666, 8.065, 13.854], [-2.326, 4.05, 14.608], [-0.197, 0.066, 14.612], [0.727, 2.975, 14.636], [1.787, 6.176, 14.635], [-1.258, 7.096, 14.668], [2.767, 4.073, 15.445], [-0.25, 5.078, 15.445], [-1.259, 2.058, 15.55], [-3.266, 6.089, 15.559], [0.748, 8.101, 15.559], [-0.759, 3.584, 16.399], [3.273, 5.568, 16.401], [2.262, 2.584, 16.417], [0.252, 6.57, 16.418], [-3.778, 4.577, 16.427], [1.258, 4.578, 17.297], [-2.768, 2.555, 17.313], [-0.76, 8.599, 17.314], [-1.759, 5.593, 17.314], [0.248, 1.565, 17.314], [2.263, 2.57, 18.215], [3.27, 5.577, 18.205], [0.251, 6.584, 18.214], [-0.756, 3.578, 18.206], [-3.778, 4.578, 18.218], [2.765, 4.075, 19.112], [-1.261, 2.06, 19.116], [0.753, 8.101, 19.116], [-0.25, 5.08, 19.114], [-3.274, 6.09, 19.119], [1.762, 6.089, 20.005], [-2.265, 4.079, 20.014], [-0.251, 0.048, 20.01], [-1.258, 7.096, 20.01], [0.754, 3.071, 20.009], [2.768, 4.074, 20.903], [-1.26, 2.062, 20.907], [0.755, 8.104, 20.907], [-0.256, 5.084, 20.907], [-3.272, 6.089, 20.91], [3.271, 5.585, 21.803], [-0.758, 3.578, 21.808], [-3.778, 4.585, 21.816], [0.25, 6.586, 21.814], [2.266, 2.558, 21.806], [-2.774, 2.572, 22.706], [-1.762, 5.587, 22.723], [0.255, 1.566, 22.707], [-0.752, 8.601, 22.704], [1.254, 4.572, 22.706]]}, "structure_relaxed_in_r2scan": {"lattice_angstrom": [[5.035, 5.035, 0.0], [-5.035, 5.035, 0.0], [-2.851, 0.97, 38.855]], "species": ["B", "B", "B", "B", "B", "B", "B", "B", "B", "B", "Nb", "Nb", "Nb", "Nb", "Nb", "B", "B", "B", "H", "H", "H", "H", "H", "H", "H", "H", "C", "C", "C", "C", "C", "C", "C", "C", "C", "C", "C", "C", "C", "C", "C", "C", "C", "C", "C", "C", "C", "C", "C", "C", "C", "C", "C", "C", "C", "C", "C", "C", "C", "C", "C", "C", "C", "C", "C", "C", "C", "C", "C", "C", "C", "C", "C", "C", "C", "C", "C", "C", "C", "C", "C", "C", "C", "C", "C", "C", "C", "C", "C", "C", "C", "C", "C", "C", "C", "C", "C", "C", "C", "C", "C", "C", "C", "C", "C", "C", "C", "C", "C", "C", "C", "C", "C", "C", "C", "C", "C", "C", "C", "C", "C", "C", "C", "C", "C", "C", "C", "C", "C", "C", "C", "C", "C", "C", "C", "C", "C", "C", "C", "C", "C", "C", "C", "C", "C", "C", "C", "C", "C", "C", "C", "C", "C", "C", "C", "C", "C", "C", "C", "C", "C", "C", "C", "C", "C", "C", "C", "C", "C", "C", "C", "C", "C", "C", "C", "C", "C", "C", "C", "C", "C", "C", "C", "C", "C", "C", "C", "C", "C", "C", "C", "C", "C", "C", "C", "C", "C", "C", "C", "C", "C", "C", "H", "H", "H", "H", "H", "H", "H", "H", "B", "B", "B", "Nb", "Nb", "Nb", "Nb", "Nb", "B", "B", "B", "B", "B", "B", "B", "B", "B", "B", "Nb", "Nb", "Nb", "Nb", "Nb", "B", "B", "B", "B", "B", "B", "B", "B", "B", "B", "Nb", "Nb", "Nb", "Nb", "Nb", "B", "B", "B", "B", "B", "B", "B", "B", "B", "B", "Nb", "Nb", "Nb", "Nb", "Nb"], "cartesian_positions_angstrom": [[-3.951, 4.61, -15.298], [0.079, 6.606, -15.292], [2.094, 2.612, -15.286], [3.098, 5.592, -15.27], [-0.927, 3.63, -15.266], [0.594, 8.137, -14.438], [-3.454, 6.118, -14.438], [-1.432, 2.09, -14.433], [-0.427, 5.128, -14.307], [2.598, 4.093, -14.299], [-1.432, 7.128, -13.546], [1.624, 6.22, -13.528], [0.55, 3.002, -13.536], [-2.495, 4.087, -13.488], [4.67, 5.128, -13.489], [0.496, 8.09, -12.73], [-3.362, 6.158, -12.728], [-1.435, 2.091, -12.724], [1.242, 3.773, -9.836], [1.234, 6.298, -9.837], [1.23, 1.257, -9.84], [-1.244, 6.295, -9.844], [-1.239, 1.261, -9.847], [-1.238, 8.811, -9.846], [1.229, 8.812, -9.835], [-1.238, 3.772, -9.842], [0.81, 3.775, -8.831], [0.806, 6.293, -8.831], [-0.815, 6.295, -8.839], [0.805, 1.26, -8.834], [-0.815, 1.258, -8.84], [-0.813, 8.811, -8.839], [-0.811, 3.776, -8.836], [0.807, 8.813, -8.828], [1.168, 5.035, -8.022], [1.167, 2.515, -8.02], [-1.169, 7.553, -8.025], [-3.868, 5.038, -8.021], [3.868, 5.035, -8.026], [1.169, 7.552, -8.021], [-1.167, 2.516, -8.024], [-1.168, 5.036, -8.025], [-2.516, 5.034, -7.215], [2.518, 2.515, -7.214], [2.52, 7.55, -7.213], [2.52, 5.034, -7.215], [-0.001, 2.518, -7.03], [5.033, 5.038, -7.032], [-0.002, 7.554, -7.032], [-0.002, 5.035, -7.032], [-2.517, 3.775, -6.288], [-2.52, 6.292, -6.286], [2.516, 6.291, -6.286], [2.519, 3.775, -6.288], [0.0, 6.295, -6.18], [-0.001, 8.813, -6.182], [0.001, 3.777, -6.179], [0.0, 1.259, -6.177], [-1.272, 3.777, -5.342], [-3.764, 3.776, -5.344], [-1.273, 6.294, -5.342], [-3.763, 6.294, -5.338], [3.762, 6.294, -5.341], [3.764, 3.776, -5.341], [1.274, 3.777, -5.342], [1.271, 6.295, -5.34], [-1.272, 2.518, -4.451], [1.272, 2.519, -4.45], [-1.272, 5.036, -4.451], [1.272, 5.036, -4.45], [3.763, 5.035, -4.451], [-3.763, 5.033, -4.45], [-1.272, 7.552, -4.45], [1.273, 7.555, -4.45], [0.0, 0.0, -3.561], [0.0, 2.518, -3.561], [-2.518, 2.518, -3.561], [-2.518, 5.036, -3.561], [2.518, 2.518, -3.561], [2.518, 5.036, -3.561], [0.0, 5.036, -3.561], [0.0, 7.553, -3.561], [0.0, 1.259, -2.67], [0.0, 3.777, -2.67], [-2.518, 3.777, -2.67], [-2.518, 6.294, -2.67], [2.518, 3.777, -2.67], [2.518, 6.294, -2.67], [0.0, 6.294, -2.67], [0.0, 8.812, -2.67], [-3.777, 3.777, -1.78], [1.259, 1.259, -1.78], [-1.259, 1.259, -1.78], [-1.259, 3.777, -1.78], [-1.259, 6.294, -1.78], [3.777, 3.777, -1.78], [1.259, 3.777, -1.78], [1.259, 6.294, -1.78], [-3.777, 5.036, -0.89], [1.259, 2.518, -0.89], [-1.259, 2.518, -0.89], [-1.259, 5.036, -0.89], [-1.259, 7.553, -0.89], [3.777, 5.036, -0.89], [1.259, 5.036, -0.89], [1.259, 7.553, -0.89], [-2.518, 2.518, 0.0], [-2.518, 5.036, 0.0], [0.0, 0.0, 0.0], [0.0, 2.518, 0.0], [0.0, 5.036, 0.0], [0.0, 7.553, 0.0], [2.518, 2.518, 0.0], [2.518, 5.036, 0.0], [-2.518, 3.777, 0.89], [-2.518, 6.294, 0.89], [0.0, 1.259, 0.89], [0.0, 3.777, 0.89], [0.0, 6.294, 0.89], [0.0, 8.812, 0.89], [2.518, 3.777, 0.89], [2.518, 6.294, 0.89], [-1.259, 1.259, 1.78], [-1.259, 3.777, 1.78], [-3.777, 3.777, 1.78], [1.259, 1.259, 1.78], [1.259, 3.777, 1.78], [1.259, 6.294, 1.78], [-1.259, 6.294, 1.78], [3.777, 3.777, 1.78], [-1.259, 2.518, 2.67], [-1.259, 5.036, 2.67], [-3.777, 5.036, 2.67], [1.259, 2.518, 2.67], [1.259, 5.036, 2.67], [1.259, 7.553, 2.67], [-1.259, 7.553, 2.67], [3.777, 5.036, 2.67], [0.0, 0.0, 3.561], [0.0, 2.518, 3.561], [-2.518, 2.518, 3.561], [-2.518, 5.036, 3.561], [2.518, 2.518, 3.561], [2.518, 5.036, 3.561], [0.0, 5.036, 3.561], [0.0, 7.553, 3.561], [-2.518, 6.294, 4.446], [-2.516, 3.777, 4.446], [2.52, 6.294, 4.446], [0.001, 1.258, 4.458], [2.517, 3.777, 4.448], [-0.001, 6.295, 4.457], [-0.001, 3.775, 4.458], [0.001, 8.813, 4.458], [-3.761, 6.296, 5.342], [-1.273, 3.778, 5.343], [3.762, 6.296, 5.341], [-1.274, 6.293, 5.341], [-3.76, 3.778, 5.34], [1.272, 3.775, 5.341], [1.275, 6.294, 5.339], [3.763, 3.778, 5.34], [3.764, 5.036, 6.232], [-1.27, 2.518, 6.233], [-1.274, 5.036, 6.234], [1.272, 2.518, 6.234], [-3.761, 5.036, 6.232], [1.273, 5.034, 6.23], [-1.273, 7.554, 6.229], [1.274, 7.554, 6.231], [-5.034, 5.035, 7.069], [0.001, 2.521, 7.075], [0.001, 5.037, 7.071], [-0.0, 7.556, 7.068], [-2.516, 7.555, 7.178], [2.52, 7.555, 7.178], [-2.517, 5.039, 7.18], [2.517, 5.038, 7.176], [0.001, 1.258, 7.92], [0.001, 6.297, 7.92], [0.001, 3.781, 7.925], [0.001, 8.813, 7.922], [-2.516, 6.298, 8.108], [2.519, 6.295, 8.106], [-2.517, 3.779, 8.105], [2.518, 3.78, 8.104], [1.168, 1.261, 8.912], [1.168, 8.814, 8.912], [-1.168, 3.78, 8.916], [-1.168, 8.815, 8.913], [1.168, 6.296, 8.913], [-1.166, 1.264, 8.912], [-1.164, 6.297, 8.915], [1.17, 3.78, 8.914], [-0.809, 7.557, 9.724], [0.811, 7.555, 9.724], [0.813, 2.521, 9.722], [-4.226, 5.037, 9.723], [4.225, 5.04, 9.722], [-0.812, 5.039, 9.728], [-0.807, 2.521, 9.724], [0.809, 5.038, 9.723], [-1.233, 7.558, 10.732], [1.235, 7.556, 10.731], [1.239, 2.516, 10.729], [-1.242, 5.04, 10.733], [3.8, 5.039, 10.73], [-3.803, 5.039, 10.73], [-1.235, 2.521, 10.729], [1.235, 5.041, 10.73], [-1.259, 2.063, 13.747], [-3.188, 6.134, 13.751], [0.671, 8.067, 13.751], [-2.328, 4.061, 14.512], [-0.198, 0.066, 14.511], [0.719, 2.969, 14.552], [1.793, 6.187, 14.56], [-1.26, 7.097, 14.569], [2.77, 4.062, 15.33], [-0.255, 5.096, 15.323], [-1.261, 2.063, 15.456], [-3.286, 6.088, 15.46], [0.762, 8.106, 15.462], [-0.755, 3.597, 16.293], [3.27, 5.559, 16.29], [2.264, 2.583, 16.316], [0.248, 6.577, 16.31], [-3.777, 4.579, 16.322], [1.257, 4.583, 17.199], [-2.774, 2.564, 17.224], [-0.754, 8.604, 17.234], [-1.767, 5.592, 17.236], [0.244, 1.557, 17.227], [2.26, 2.569, 18.121], [3.268, 5.582, 18.112], [0.24, 6.585, 18.116], [-0.751, 3.572, 18.115], [-3.775, 4.578, 18.118], [2.769, 4.076, 19.037], [-1.265, 2.061, 19.049], [0.754, 8.104, 19.046], [-0.249, 5.075, 19.036], [-3.274, 6.09, 19.047], [1.753, 6.07, 19.927], [-2.26, 4.09, 19.953], [-0.254, 0.044, 19.94], [-1.252, 7.085, 19.937], [0.745, 3.074, 19.943], [2.766, 4.069, 20.834], [-1.262, 2.055, 20.835], [0.758, 8.098, 20.832], [-0.258, 5.084, 20.844], [-3.276, 6.083, 20.843], [3.268, 5.582, 21.762], [-0.748, 3.574, 21.764], [-3.776, 4.576, 21.768], [0.243, 6.587, 21.765], [2.267, 2.555, 21.759], [-2.769, 2.559, 22.655], [-1.765, 5.576, 22.68], [0.246, 1.555, 22.646], [-0.752, 8.602, 22.652], [1.259, 4.568, 22.644]]}}], "notes_on_the_results": {"notes": ["at hole barriers under 0.59 eV the Fermi level is inside r²SCAN's own valence band, whose holes may hold the barrier up", "the search could add or remove atoms at the chemical potentials given, as if from a reservoir, and the interface energy includes what that gained; had the two crystals been their only source, with pure elements left over, the same cells would give 2.96 J/m², or less if those elements reacted in turn"]}, "run_times": ["structure search with the learned potential PET-MAD, 2 runs (214 to 263 atoms): 1,491 to 2,065 s each on 16 vCPUs (AMD EPYC).", "r²SCAN relaxation in our DFT code (263 atoms): 420 s on 16 vCPUs (AMD EPYC).", "r²SCAN single point in our DFT code (263 atoms): 665 s on 16 vCPUs (Intel Xeon)."]}